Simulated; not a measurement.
{"formula": "BaBi3", "space_group": "Pm-3m", "property": "surface energy and work function", "of": {"face": "(1 1 0)", "termination": "half a plane of Bi, with BaBi at 1.81 Å beneath it as cut"}, "method": {"name": "r²SCAN+rVV10 on a slab", "program": "dft", "known_error": "In our r²SCAN tests, work functions were 0.2 eV too low on average and up to 0.7 (37 faces of 16 crystals), and five elements' mean surface energies within 21% of measurement; compounds' are untested."}, "notes": ["The surface stress is rough: in our test on one face of a metal, it went from 0.8 to 1.9 N/m with the mesh and the thickness.", "The cut leaves half of one plane on each side, and a face that ends in a whole plane can have very different values.", "The cut breaks 16.3 Ba–Bi (3.61 Å) and 16.3 Bi–Bi (3.61 Å) bonds per nm², for the two new faces together.", "The slab is bare and stoichiometric. A learned potential (PET-OMat) chose its cut and starting positions, from which r²SCAN+rVV10 relaxed it, with its middle held. A reconstruction may have been missed, and no other thickness was tried.", "The values leave out spin–orbit coupling.", "The remaining notes are on the crystal's structure and ground state.", "A real form can lie above another if it is made at high pressure or temperature. DFT can also misrank two forms, as r²SCAN puts rutile above anatase, and hcp Co above bcc."], "caution": "Some of these results are doubtful; see the notes after them.", "values": {"surface_energy_J_per_m2": 0.49, "work_function_eV": 3.78, "tensile_surface_stress_averaged_over_directions_N_per_m": 0.1, "outer_atoms_move_out_from_slab_middle_A": {"Bi": -0.5}}, "structure": {"cell": {"a": 5.108}, "sites": [["Ba", "1a", 0, 0, 0], ["Bi", "3c", 0, 0.5, 0.5]], "relaxed_in": "r²SCAN+rVV10", "starting_structure": "a calculated one from the Materials Project", "slab": {"atoms": 32, "thickness_A": 14.4, "surface_cell": {"a": 7.22, "b": 10.22, "gamma": 90.0}}}, "ground_state": {"method": "r²SCAN+rVV10", "program": "dft", "energy_above_hull_meV_per_atom": 47, "magnetic_order": "none"}, "notes_on_the_results": {"notes": ["Relaxing forms new Bi–Bi bonds of 3.15 Å in place of severed ones.", "It moves Bi atoms by up to 1.1 Å, so the values are of a face that has rearranged, and may no longer end as it was cut.", "Another cut of this face gives 0.57 J/m², as the mean of its two sides.", "The remaining notes are on the crystal's structure and ground state.", "Another structure of this formula, one built by analogy with a form of BaSb₃, in space group C2/m, lies 27 meV per atom below the crystal."]}, "run_times": {"this_property": ["The learned potential PET-OMat, first guess at the structure, which DFT may not use (4 atoms): 7 s on 4 vCPUs (Intel Xeon).", "The learned potential PET-OMat, screening and relaxations of candidate slabs, 3 runs (at most 112 atoms): from 50 s (1 face) to 95 s (9 faces) on 16 vCPUs, summing to 3.4 min.", "r²SCAN+rVV10 relaxation in a fixed cell (20 atoms, 25 k-points, cell with vacuum, 9 steps): 42 s on 4 vCPUs (AMD EPYC 9R45).", "r²SCAN+rVV10 relaxation in a fixed cell, 3 runs (cell with vacuum): from 36 s (16 atoms, 40 k-points, 5 steps) to 1.8 min (24 atoms, 32 k-points, 5 steps) on 16 vCPUs (AMD EPYC), summing to 3.9 min.", "r²SCAN+rVV10 single point, 5 runs: from 27 s (8 atoms, 858 k-points) to 87 s (20 atoms, 64 k-points, cell with vacuum) on 4 vCPUs, summing to 4.9 min.", "r²SCAN+rVV10 single point, 3 runs (cell with vacuum): from 34 s (16 atoms, 88 k-points) to 1.7 min (24 atoms, 66 k-points) on 16 vCPUs (AMD EPYC), summing to 3.4 min.", "Together these used 3.2 vCPU-hours.", "These runs were for 4 cuts of its faces together."]}}